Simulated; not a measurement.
{"formula": "AgInTeS", "space_group": "I2_12_12_1", "property": "Pockels effect", "method": {"name": "r²SCAN perturbation theory for χ⁽²⁾, the Raman tensors and the Born charges, and r²SCAN+rVV10 finite displacements for the vibrations at Γ, in a clamped cell at 0 K and at low optical frequency", "program": "The DFT code, with our own scripts for combining those by Veithen, Gonze and Ghosez's formula", "known_error": "In our tests of χ⁽²⁾, from which the electrons' part follows, on CdTe, ZnGeP₂, GaAs and ZnO, whose gaps in r²SCAN are under 1.5 eV, the largest entries were 1.2, 1.2, 1.35 and 3.2 times those measured with infrared light (ZnO's by Zu et al., arXiv:2304.14532), and a smaller entry was far rougher."}, "notes": ["The electrons' response keeps r²SCAN's own gap, which is about 0.8 eV on its k-mesh, though a mesh can miss the band edges. The electrons' part of r doesn't rest on the vibrations, and is given for its own best directions.", "The values leave out spin–orbit coupling.", "The remaining notes are on the crystal's structure and ground state.", "r²SCAN+rVV10 puts Cu's and Ag's filled d levels too high, so such a compound's gap is typically 0.6 to 1.1 eV too narrow, and can close.", "With spin–orbit coupling a gap in r²SCAN+rVV10 is usually too narrow, so it needn't be nearer the real one than the gap without."], "values": {"largest_r_pm_per_V": null, "largest_n3r_pm_per_V": null, "largest_n3r_over_the_permittivity_along_the_field_pm_per_V": null, "largest_electrons_part_pm_per_V": 3.03, "refractive_indices_for_light_polarised": {"along a": 2.855, "along b": 2.865, "along c": 2.848}}, "structure": {"cell": {"a": 6.017, "b": 6.318, "c": 11.949}, "sites": [["Ag", "4c", 0, 0.25, 0.0927], ["In", "4c", 0, 0.25, 0.6194], ["Te", "4a", 0.7733, 0, 0.25], ["S", "4b", 0.25, 0.975, 0]], "relaxed_in": "r²SCAN+rVV10", "starting_structure": "a calculated one, made by putting other elements into a structure from the Materials Project or the Crystallography Open Database and relaxing it with the learned potential PET-OMat"}, "ground_state": {"method": "r²SCAN+rVV10", "program": "dft", "energy_above_hull_meV_per_atom": 44, "magnetic_order": "none"}, "notes_on_the_results": {"notes": ["No r is given. A polar vibration, at 6i cm⁻¹, is too near zero to tell whether the crystal would distort, since for such a vibration a real frequency under 20 cm⁻¹ can't be told from an imaginary one. That vibration's kinetic energy is 69% Ag, 15% Te and 11% In."]}, "run_times": {"this_property": ["r²SCAN DFPT Raman tensors and χ⁽²⁾ with their ground state (8 atoms, 4×4×4 k-mesh, 7×7×7 k-mesh for the density and further k-points of its own for the field's response): 13 min on 16 vCPUs (AMD EPYC).", "r²SCAN+rVV10 finite-difference Γ-point phonons with their ground state, 2 runs (8 atoms): 1.9 min (180 k-points) and 5.5 min (720 k-points) on 16 vCPUs (AMD EPYC).", "r²SCAN DFPT permittivity and Born charges with their ground state (8 atoms, 180 k-points, further k-points of its own for the field's response): 64 s on 16 vCPUs (AMD EPYC).", "Together these used 5.8 vCPU-hours."]}}